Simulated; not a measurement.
{"formula": "MgO", "space_group": "Fm-3m", "property": "point defect", "of": {"defect": "N on O's site"}, "method": {"name": "HSE06 supercell at one k-point, with the atoms relaxed from where r²SCAN left them after a search in PBEsol, and corrected for its size, with r²SCAN's changes of energy in a larger supercell of 160 atoms", "program": "VASP 6.6.1, with our DFT code for the band gap and the permittivities, and pydefect 0.10.1 for the correction", "known_error": "Only two deep acceptors' levels were checked, which were 0.06 and 0.13 eV deeper than measured; those tests had no larger supercell and no relaxation in the hybrid."}, "notes": ["Each charge's spin was chosen in PBEsol, at a k-point that splits degenerate levels, so a higher one may be the true one. Only the nearest neighbours are listed, so longer bonds may be left out.", "The remaining notes are on the crystal's structure and ground state.", "The gap in r²SCAN is typically 20 to 30% too narrow, by our tests."], "caution": "Some of these results are doubtful; see the notes after them.", "structure": {"cell": {"a": 4.204}, "sites": [["Mg", "4a", 0, 0, 0], ["O", "4b", 0.5, 0.5, 0.5]], "relaxed_in": "r²SCAN", "starting_structure": "a measured one from the Crystallography Open Database"}, "values": {"host_band_gap_eV": 6.54, "stable_charges": [1, 0, -1], "transition_levels": [{"charges": "+1/0", "above_valence_band_eV": 1.06, "below_conduction_band_eV": 5.48}, {"charges": "0/-1", "above_valence_band_eV": 2.47, "below_conduction_band_eV": 4.08}], "capture_of_a_carrier": {"charge_before": 0, "captures": "electron", "zero_phonon_line_eV": 4.08, "relaxation_energy_eV": 1.31, "mean_phonon_energy_meV": 71, "huang_rhys_factor": 18.3, "classical_barrier_to_nonradiative_capture_eV": 1.47, "emission_peak_if_radiative_eV": 2.77, "emission_width_at_300_K_eV": 0.77}}, "ground_state": {"method": "r²SCAN", "program": "our DFT code", "energy_above_hull_meV_per_atom": 0, "magnetic_order": "none"}, "notes_on_the_results": {"notes": ["Charges from +3 to −1 were calculated, in a supercell of 78 atoms whose images lie 9.9 Å apart. There, at one mean-value k-point, away from Γ, VASP relaxed 17 defect structures with PBEsol, and then, with r²SCAN, the best at each charge that the defect held. A relaxation stops, often at its first step in the second functional, once it is predicted to gain under 4 meV more in the first or 8 meV in the second, and that gain is counted. One that runs out of steps may have up to 50 meV left. The size correction (after Kumagai and Oba) uses a static permittivity of 9.8.", "VASP then relaxed the perfect cell and five of the defect's structures in HSE06, on the same lattice. The perfect cell's atoms hardly moved. The valence-band top is the perfect cell's highest level, moved by r²SCAN's step from its k-point to the true top, and the gap of 6.5 eV is HSE06's by our DFT code.", "With r²SCAN, VASP also relaxed the states that are stable or nearly so in a larger supercell, of 160 atoms whose images lie 12.6 Å apart, and corrected them likewise. That changed their energies by +0.05 eV at +2, +0.02 eV at +1, 0.00 eV at 0 and +0.01 eV at −1. HSE06 wasn't run in that cell, and its energies at those charges are given the same changes.", "As the Fermi level rises through the gap, the defect's charge goes from +1 to 0, then −1. (+1/0) lies 1.06 eV above the valence-band top and 5.48 eV below the conduction-band bottom. (0/−1) lies 2.47 eV above the valence-band top and 4.08 eV below the conduction-band bottom.", "Counting from the valence-band top, the study from r²SCAN's energies, in the same gap, has (+2/+1) at 0.37 eV; (+1/0) at 1.25 eV; (0/−1) at 2.63 eV.", "At a charge of −1, it has 6 Mg at 2.06 Å, where O had 6 Mg at 2.10 Å. At a charge of 0, with one unpaired electron and 76% of the atoms' spin on one N, it has 6 Mg at 2.14 Å, where O had 6 Mg at 2.10 Å. At a charge of +1, with two unpaired electrons and 72% of the atoms' spin on one N, it has 6 Mg at 2.20 to 2.24 Å, where O had 6 Mg at 2.10 Å.", "At a charge of +3 it can rearrange, but the best such structure that was found misses being stable by 0.10 eV where it comes nearest: it has 1 O at 1.30 Å and 2 Mg at 1.93 Å, where O had 6 Mg at 2.10 Å, and lies 1.7 Å off the site.", "The defect's own relaxation in HSE06 gained 0.05 eV at +3, 0.06 eV at +2, 0.01 eV at +1, 0.01 eV at 0 and 0.00 eV at −1.", "At a charge of 0 the defect can capture an electron from the conduction-band bottom, which frees 4.08 eV. The atoms then move, by 1.3 amu^½ Å in mass-weighted distance, and give 1.31 eV to phonons, so the emission peaks at 2.77 eV. Of that relaxation, 0.51 eV is the correction for the cell's size, mostly for the ions' polarisation beyond it. The motion and its forces are only those within the cell. By the forces that set off that motion, the phonons' mean energy is 71 meV, and so the Huang–Rhys factor is 18. That makes the band 0.72 eV wide at half its height in the cold, and 0.77 eV at 300 K. The two states' parabolas cross 1.5 eV up, which is the classical barrier to capture without light. Any error in HSE06's gap passes into these energies. Stiff modes rule the phonons' mean energy, so the Huang–Rhys factor is a lower bound. In our one test, HSE06 put the emission of C in GaN 0.6 eV too low.", "HSE06 often makes so wide a gap too narrow, by a few tenths of an eV or, in the widest, by over 2 eV, so levels may lie further from one edge or both than is given, and one just inside the true gap may be missed.", "The remaining notes are on the crystal's structure and ground state.", "Learned potentials relaxed some other structures of this formula and put them higher, and DFT didn't calculate them, so one may still be lower."]}, "run_times": {"this_property": ["Our DFT code, r²SCAN single point (2 atoms, 8×8×8 k-mesh): 4 s on 4 vCPUs (Intel Xeon).", "Our DFT code, HSE06 single point (2 atoms, 7×7×7 k-mesh): 2 s on 16 vCPUs (Intel Xeon).", "Our DFT code, r²SCAN single point with band energies (2 atoms, 10×10×10 k-mesh, bands at 4 k-points): 6 s on 4 vCPUs (Intel Xeon).", "Our DFT code, r²SCAN DFPT Γ-point phonons, permittivity and Born charges with their ground state (2 atoms, 8×8×8 k-mesh, 8×8×8 k-mesh for the density and further k-points of its own for the field's response): 7 s on 4 vCPUs (Intel Xeon).", "pydefect, finite-size charge corrections, 28 runs: 2 to 3 s each on 4 vCPUs, summing to 74 s.", "Its runs, timed or not, include those on the perfect crystal, and the semilocal search for the defect's structures."]}}